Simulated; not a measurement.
{"formula": "Sr6RhCu", "space_group": "P-31c", "property": "Bader charges", "method": {"name": "r²SCAN, with Bader's analysis of the density", "program": "our DFT code", "known_error": "In our tests on over 100 crystals, our DFT code's and VASP's mean charges of an element differed by 0.01 e in the median, and by about 0.3 e at most, in perchlorates, where our DFT code's match a calculation with all the electrons."}, "notes": ["A Bader charge is not an oxidation state: in a salt it's usually smaller, and in an alloy it also counts how the atoms share the space.", "Our own script averages the atoms' charges, and gives any maximum of the density on a bond between two like atoms of a non-metal or metalloid to those atoms.", "Electrons between the atoms, as in an electride, count as an atom's unless the density has a maximum there."], "structure": {"cell": {"a": 7.418, "c": 14.37}, "sites": [["Sr", "12i", 0.0046, 0.3246, 0.1208], ["Rh", "2b", 0, 0, 0], ["Cu", "2c", "1/3", "2/3", 0.25]], "relaxed_in": "r²SCAN", "starting_structure": "a calculated one from the Alexandria database"}, "values": {"mean_charges_e": {"Sr": 0.9, "Rh": -3.1, "Cu": -2.27}, "mean_basin_volumes_Å3": {"Sr": 35.6, "Rh": 68.0, "Cu": 60.7}}, "ground_state": {"method": "r²SCAN", "program": "our DFT code", "energy_above_hull_meV_per_atom": 46, "magnetic_order": "none"}, "run_times": {"this_property": ["Our DFT code, r²SCAN single point with Bader charges (16 atoms, 196 k-points): 23 s on 16 vCPUs (AMD EPYC)."]}}